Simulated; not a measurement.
{"formula": "Ba2Cu5Al5", "space_group": "Amm2", "property": "relaxed structure and formation energy", "method": {"name": "r²SCAN", "program": "dft", "known_error": "On alloys and other crystals with few anions or none in our tests, it missed measured formation enthalpies by 0.05 eV per atom and volumes by 1.5% on average. Its competing phases and elements may have used any of our builds. Put on one zero, their energies agreed within 0.13 meV per atom in nine of ten, but about one magnetic run in fifty ended in another state."}, "notes": ["A learned potential took the relaxation's first steps, and DFT finished it. No distortion of lower symmetry was looked for, except any that an order of spins or orbitals brings, so the crystal may be unstable against one.", "The hull is built from a list of measured and predicted phases of these elements, in the same method. Most of those were relaxed by a learned potential and then loosely by DFT, which in a few left the potential's cell as it was.", "In our tests the cohesive energies of 22 transition metals missed by 0.4 eV per atom on average, and a compound carries its elements' errors in proportion.", "The states at the Fermi level are averaged over about 0.1 eV.", "A label such as Ba1 counts that element's sites, in the structure's order.", "The formation energy is relative to bcc Ba, fcc Cu and fcc Al.", "Our list of phases has no other structure of this formula, so none was compared."], "values": {"formation_energy_eV_per_atom": -0.276, "energy_above_hull_meV_per_atom": 21, "cohesive_energy_eV_per_atom": 3.73, "band_gap_eV": 0.0, "states_at_fermi_level_per_eV_per_atom": 0.31, "unenhanced_sommerfeld_coefficient_mJ_per_K2_per_mol_of_atoms": 0.74, "density_g_per_cm3": 5.27, "volume_Å3_per_atom": 19.11, "magnetic_order": "none", "dimensions_of_bonding": 3, "is_polar": true, "nearest_neighbours_Å": {"Cu–Al": 2.51, "Ba–Cu": 3.3, "Ba–Al": 3.32}, "neighbours": {"Ba1": "6 Al (2 at 3.32 and 4 at 3.65 Å), 9 Cu (3 at 3.33, 4 at 3.48 and 2 at 3.75 Å) and 2 Ba at 3.72 Å", "Ba2": "10 Cu (8 at 3.30 to 3.46 and 2 at 3.91 Å), 9 Al (1 at 3.46, 4 at 3.65 and 4 at 3.75 Å) and 2 Ba at 3.72 Å", "Cu1": "6 Al (4 at 2.58 and 2 at 2.97 Å), 2 Cu at 2.74 Å and 3 Ba (1 at 3.33 and 2 at 3.39 Å)", "Cu2": "4 Al (2 at 2.51 and 2 at 2.52 Å), 3 Cu (1 at 2.74 and 2 at 2.86 Å) and 4 Ba (1 at 3.33, 2 at 3.46 and 1 at 3.75 Å)", "Cu3": "5 Al (2 at 2.51, 1 at 2.53 and 2 at 2.56 Å), 2 Cu at 2.86 Å and 4 Ba (1 at 3.30, 2 at 3.48 and 1 at 3.91 Å)", "Al1": "4 Cu (2 at 2.53 and 2 at 2.97 Å), 4 Al at 2.69 Å and 3 Ba (2 at 3.32 and 1 at 3.46 Å)", "Al2": "5 Cu at 2.51 to 2.58 Å, 3 Al (1 at 2.62 and 2 at 2.69 Å) and 4 Ba (2 at 3.65, 1 at 3.75 and 1 at 3.81 Å)"}, "lowest_mixture_of_other_formulas": [{"formula": "BaCu2Al3", "space_group": "Cmcm", "share_of_atoms": 0.643, "formation_energy_eV_per_atom": -0.336, "structure_is_from": "OQMD"}, {"formula": "BaCu2Al", "space_group": "R-3m", "share_of_atoms": 0.191, "formation_energy_eV_per_atom": -0.224, "structure_is_by_analogy": true}, {"formula": "BaCu9Al4", "space_group": "I4/mcm", "share_of_atoms": 0.167, "formation_energy_eV_per_atom": -0.228, "structure_is_from": "Alexandria"}], "energy_above_that_mixture_meV_per_atom": 21}, "structure": {"cell": {"a": 5.305, "b": 10.733, "c": 8.054}, "sites": [["Ba", "2a", 0, 0, 0], ["Ba", "2b", 0.5, 0, 0.323], ["Cu", "2a", 0, 0, 0.5859], ["Cu", "4d", 0, 0.2029, 0.3797], ["Cu", "4e", 0.5, 0.2004, 0.9178], ["Al", "2b", 0.5, 0, 0.7523], ["Al", "8f", 0.2469, 0.2018, 0.6467]], "relaxed_in": "r²SCAN", "before_relaxation": {"source": "a guess, made by putting other elements into another crystal's structure, and relaxing or resizing it with learned potentials", "space_group": "Amm2", "cell": {"a": 5.264, "b": 10.68, "c": 8.109}, "sites": [["Ba", "2a", 0, 0, 0], ["Ba", "2b", 0.5, 0, 0.3277], ["Cu", "2a", 0, 0, 0.5869], ["Cu", "4d", 0, 0.1956, 0.3866], ["Cu", "4e", 0.5, 0.1961, 0.9246], ["Al", "2b", 0.5, 0, 0.7549], ["Al", "8f", 0.2476, 0.2052, 0.6537]]}}, "notes_on_the_results": {"notes": ["The relaxed crystal is itself among the listed phases, one built by analogy with a form of Ba₂Ag₅Al₅.", "No lower state came from starting with parallel spins."]}, "run_times": {"relaxation_and_ground_state": ["The learned potential PET-MAD, first guess at the structure, which DFT may not use (12 atoms): 10 s on 4 vCPUs (Intel Xeon).", "r²SCAN single point, 5 runs (12 atoms): from 15 s (160 k-points, light settings) to 46 s (360 k-points) on 4 vCPUs (AMD EPYC), summing to 2.3 min.", "r²SCAN relaxation (12 atoms, 192 k-points, 6 steps): 14 s on 16 vCPUs (AMD EPYC).", "r²SCAN single point with band energies (12 atoms, 192 k-points, bands at 166 k-points): 15 s on 16 vCPUs (AMD EPYC).", "Together these used 18 vCPU-minutes."]}}